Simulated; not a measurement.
{"formula": "Sc3FeC3", "space_group": "Cmcm", "property": "altermagnetism and spin splitting", "method": {"name": "r²SCAN", "program": "dft", "known_error": "Its classing of a given order agreed with a second analysis for all 137 antiferromagnets in our tests, so it is as sure as the calculated order and structure."}, "notes": ["In the calculated order, spins are opposed in all of the Fe–Fe pairs at 4.39 Å and in none at 4.69 Å. The real crystal's pattern can be another.", "The remaining notes are on the crystal's structure and ground state.", "r²SCAN puts the magnetic metals Cr, Fe and Co too low in energy beside many of their compounds, so one that has been made can seem unstable, most of all where that element is among its competing phases.", "r²SCAN can give a metal moments that are too large, or that the real one lacks, and can choose the wrong order."], "structure": {"cell": {"a": 8.09, "b": 9.619, "c": 4.694}, "sites": [["Sc", "4c", 0, 0.1084, 0.25], ["Sc", "8g", 0.2195, 0.3794, 0.25], ["Fe", "4c", 0, 0.693, 0.25], ["C", "4c", 0, 0.8792, 0.25], ["C", "8g", 0.2092, 0.6254, 0.25]], "relaxed_in": "r²SCAN", "starting_structure": "a calculated one from the Alexandria database"}, "values": {"is_altermagnet": false, "largest_spin_moment_within_a_sphere_μB": 1.48}, "ground_state": {"method": "r²SCAN", "program": "dft", "energy_above_hull_meV_per_atom": 53, "magnetic_order": "antiferromagnetic"}, "notes_on_the_results": {"notes": ["It isn't an altermagnet, since an inversion takes one spin's atoms to the other's, which makes the two spins' bands the same at every k-point. None of the orders that were searched is one."]}}